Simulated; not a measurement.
{"formula": "SrIrO4", "space_group": "Cmc2_1", "property": "Bader charges", "method": {"name": "r²SCAN, with Bader's analysis of the density", "program": "our DFT code", "known_error": "In our tests on over 100 crystals, our DFT code's and VASP's mean charges of an element differed by 0.01 e in the median, and by about 0.3 e at most, in perchlorates, where our DFT code's match a calculation with all the electrons."}, "notes": ["Sites are numbered by element in the order of the structure's list, and are given only where an element's atoms differ by 0.05 e or more.", "A Bader charge is not an oxidation state: in a salt it's usually smaller, and in an alloy it also counts how the atoms share the space.", "Our own script averages the atoms' charges, and gives any maximum of the density on a bond between two like atoms of a non-metal or metalloid to those atoms.", "The values leave out spin–orbit coupling.", "The remaining notes are on the crystal's structure and ground state.", "The ground state's two gaps alone don't show whether spin–orbit coupling has inverted the bands.", "With spin–orbit coupling a gap in r²SCAN is usually too narrow, unless the bands are inverted, so it needn't be nearer the real one than the gap without.", "The magnetic orders were compared without spin–orbit coupling, which is strong on Ir, and can change which is lowest.", "r²SCAN can choose the wrong magnetic order, or give one to a crystal that really has none."], "caution": "The crystal's structure or ground state is in some doubt; see the notes after the results.", "values": {"mean_charges_e": {"Sr": 1.67, "Ir": 2.29, "O": -0.99}, "charges_of_unlike_sites_e": {"O1": -0.98, "O2": -1.03, "O3": -0.92, "O4": -1.04}, "mean_basin_volumes_Å3": {"Sr": 16.1, "Ir": 10.8, "O": 13.1}}, "structure": {"cell": {"a": 3.831, "b": 14.413, "c": 5.753}, "sites": [["Sr", "4a", 0, 0.1548, 0], ["Ir", "4a", 0, 0.4132, 0.0528], ["O", "4a", 0, 0.0778, 0.5707], ["O", "4a", 0, 0.3035, 0.2306], ["O", "4a", 0, 0.3472, 0.782], ["O", "4a", 0, 0.4687, 0.3846]], "relaxed_in": "r²SCAN", "starting_structure": "a calculated one from the Alexandria database"}, "ground_state": {"method": "r²SCAN", "program": "our DFT code", "energy_above_hull_meV_per_atom": 64, "magnetic_order": "antiferromagnetic"}, "notes_on_the_results": {"notes": ["The remaining notes are on the crystal's structure and ground state.", "Another structure of this formula, one built by analogy with a form of SrUO₄, in space group Pbcm, lies 51 meV per atom below the crystal.", "Without a U, the gap in r²SCAN of a compound with moments on an open d shell can be several times too narrow."]}, "run_times": {"this_property": ["Our DFT code, r²SCAN single point with Bader charges (24 atoms, 144 k-points, spin-polarised): 39 s on 16 vCPUs (AMD EPYC)."]}}